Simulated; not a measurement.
{"formula": "Au6Zn5Ga", "space_group": "Cmmm", "property": "Mössbauer parameters", "of": {"nucleus": "197Au"}, "method": {"name": "r²SCAN", "program": "dft", "known_error": "Those of linear gold(I) were 11 to 38% too small, and those of square-planar gold(III) up to 1.9 mm/s off, most of all where the measured one is near zero."}, "notes": ["Spin–orbit coupling is left out, which can move the gradients at and beside Au. In our tests it moved some heavy elements' by next to nothing, and Bi's in Bi₂Se₃ by over half."], "caution": "Some of these results are doubtful; see the notes after them.", "values": {"sites": {"Au1": {"isomer_shift_mm_per_s": null, "quadrupole_splitting_mm_per_s": 0.2, "Vzz_1e21_V_per_m2": 1.82, "asymmetry": 0.63, "Vzz_axis": "along c"}, "Au2": {"isomer_shift_mm_per_s": null, "quadrupole_splitting_mm_per_s": 0.2, "Vzz_1e21_V_per_m2": 1.88, "asymmetry": 0.19, "Vzz_axis": "at 70° to its shortest bond (to Zn)"}}}, "structure": {"cell": {"a": 4.422, "b": 13.302, "c": 6.438}, "sites": [["Au", "4k", 0, 0, 0.2509], ["Au", "8n", 0, 0.333, 0.2472], ["Zn", "2b", 0.5, 0, 0], ["Zn", "4i", 0, 0.1659, 0], ["Zn", "4j", 0, 0.1701, 0.5], ["Ga", "2c", 0.5, 0, 0.5]], "relaxed_in": "r²SCAN", "starting_structure": "a calculated one from the Alexandria database"}, "ground_state": {"method": "r²SCAN", "program": "dft", "energy_above_hull_meV_per_atom": 44, "magnetic_order": "none"}, "notes_on_the_results": {"notes": ["The parameters are for atoms at rest. Velocities are for the γ ray of 77.3 keV. The splitting has the sign of eQVzz, for the ground level's tabulated quadrupole moment Q of +547 mb (Stone, IAEA, INDC(NDS)-0833, 2021). A site's number counts its element's sites in the structure's order.", "At Au1 the isomer shift comes out as +2.02 mm/s.", "At Au1, a coarser mesh of k-points changes the quadrupole splitting by 0.02 mm/s.", "At Au2 the isomer shift comes out as +1.94 mm/s.", "At Au2, a coarser mesh of k-points changes the quadrupole splitting by 0.04 mm/s.", "By Löwdin's projections in the DFT code, Au1's d orbitals hold 9.74 electrons, and dxy + dx²−y² − (dxz + dyz)/2 − dz² is 0.00, with z along the axis of Vzz; Au2's d orbitals hold 9.76 electrons, and dxy + dx²−y² − (dxz + dyz)/2 − dz² is +0.01, with z along the axis of Vzz. These counts move charge from anions to cations, so they compare only between sites with like neighbours, and to about 0.03 electron. A positive imbalance makes Vzz more positive, but uneven p orbitals, which aren't counted, often outweigh it.", "The isomer shift is against a source in Pt, from the density at the nucleus by a straight line that is fitted to the measured shifts of 12 sites. It misses those by nearly a fifth of their range, so the shift isn't given as a value.", "The remaining notes are on the crystal's structure and ground state.", "The crystal's relaxation began in space group C2/m with 12 atoms in the primitive cell, and ended within 0.03 Å of the higher symmetry of space group Cmmm."]}, "run_times": {"this_property": ["r²SCAN single point with electric field gradients (12 atoms, 960 k-points): 24 s on 16 vCPUs (Intel Xeon).", "r²SCAN single point with electric field gradients on a coarser k-mesh as a check (12 atoms, 480 k-points): 82 s on 4 vCPUs (Intel Xeon).", "r²SCAN single point (12 atoms, 480 k-points): 37 s on 16 vCPUs (Intel Xeon).", "Together these used 22 vCPU-minutes."]}}